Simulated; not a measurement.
{"step": "CH3NCH* → CH3N* + CH*", "face": "Mo(110)", "about": "Part of a network of reactions for the thermal atomic layer deposition of Mo on itself. The slab was cut from the crystal at rev-vdW-DF2's lattice (a = 3.149 Å), and is 6.7 Å thick, with its lowest 50% of atoms held. In rev-vdW-DF2's tests of this slab with Cl, CO and an adatom, a finer k-mesh than the energies' moved an energy of adsorption by up to 0.03 eV (1.5%), a wider cell (where the site was the same) by 0.02 eV (0.8%), and more held layers by 0.02 eV (0.9%), where the percentages are of those energies' mean size. ", "method": "Plane-wave PAW DFT in our DFT code. rev-vdW-DF2 made the structures and vibrations, from starts that learned potentials proposed, and r²SCAN+rVV10, optB88-vdW and RPBE are single points on those structures. optB88-vdW is close kin to rev-vdW-DF2, so their agreement shows little, and RPBE has no dispersion, so it binds large fragments too weakly. A star marks what is adsorbed. Each fragment is alone in its cell on a clean face, where a film that grows is crowded and rough. Energies are electronic, with no zero-point energy unless they say so. The slab is Mo64, with its lowest 32 atoms held, in a cell of 1.12 nm² by 22.5 Å, with a dipole correction. Its k-mesh is 2×2 shifted for structures and 3×3 for energies, which are extrapolated from a Gaussian smearing of 0.2 eV. Each energy had a search for lower electronic states. rev-vdW-DF2's also tested for a magnet, and the other methods have spin only where it found one. Wavenumbers are with the slab held still, so by the reduced mass the stretch of a bond to one of its atoms is too low, by up to about half where that atom is much the lighter. Reactants and products are each at their lowest found, and apart, from runs that aren't among those timed here. Atoms count as bonded within 1.22 times the sum of their covalent radii plus 0.1 Å, and hollows of different stacking aren't told apart.", "search": "The learned potential PET-MAD began 18 scans and 40 guesses with the bonds half made, and refined the lowest, which it also tried at 24 other places. DFT tried 2 of the lowest paths, and a lower one may exist. Moves between sites and conformers are taken to be faster than the step. One calculator jumped between all these structures, which is the likely cause of any warning on its trajectory's energy.", "known_errors": ["Against 15 barriers of small molecules on Ru, Rh, Ir and NiAl, derived from measurements (three are those of functionals that match molecular beams, one of them RPBE), the mean absolute error was 0.41 eV (46% of the mean size) in rev-vdW-DF2, 0.50 (55%) in r²SCAN+rVV10, 0.35 (39%) in optB88-vdW and 0.16 (18%) in RPBE. On average rev-vdW-DF2 put the 7 from the gas 0.56 eV (77%) too low, the 5 splittings on the surface 0.29 eV (31%) too low and the 3 recombinations 0.28 eV (22%) too high. In rev-vdW-DF2, 29 differences between them of over 0.2 eV (0.87 on average) were 58% off, and 86% had the right sign. So rev-vdW-DF2 missed our pass mark (0.2 eV and 25%, with differences under 50% off and 85% right in sign). RPBE met it. Trends between faces are barely tested. No measured case had a halogen, a precursor or a large ligand, or was on Mo or a silicide.", "A random 162 steps were searched again on PET-MAD alone, about three times as hard and from another seed. In rev-vdW-DF2 its top was over 0.1 eV lower (about 14% of a typical barrier) in 24, and that much higher in 11. Only 10 of the lower ones were converged saddles that lead to the products, and those were at most 0.5 eV lower.", "As a test of the program alone, VASP made r²SCAN+rVV10 single points on the same structures for 1099 steps of smaller fragments without spin. Its barriers differed from our DFT code's by a mean 0.004 eV (0.6% of their mean size), and by at most 0.03."], "outcome": "The top is a saddle that was converged on DFT's forces, with a negative curvature along its mode. DFT relaxations from its two sides gave the structures before and after it. Those could stop at 0.05 eV/Å, so either may be a shelf and no true minimum.", "top_above_the_reactants_eV": {"rev-vdW-DF2": 0.79, "r²SCAN+rVV10": 0.85, "optB88-vdW": 0.75, "RPBE": 0.79, "range": "0.10 eV, 13% of their mean size (0.10 eV without RPBE)"}, "reaction_energy_eV": {"rev-vdW-DF2": -1.0, "r²SCAN+rVV10": -1.09, "optB88-vdW": -1.04, "RPBE": -1.05, "range": "0.09 eV, 9% of their mean size (0.09 eV without RPBE)", "signs": "agree"}, "rates": {"about": "By transition-state theory, at kT/h over the highest in free energy of the top and the two sides, with no tunnelling, diffusion or count of equivalent paths. Where two fragments meet, a constant is per site, and is to be multiplied by both coverages. The adsorbate's atoms vibrate harmonically on a rigid slab, with imaginary modes and those under 50 cm⁻¹ raised to that, which understates the entropy of what is loosely bound.", "°C": [200, 300, 400], "forward": {"rev-vdW-DF2_zero_point_change_to_the_top_eV": -0.07, "rev-vdW-DF2_prefactor_over_the_top_at_300_°C_per_s": "7.9e+12", "log10_rate_constant_per_s": {"rev-vdW-DF2": [5.2, 6.6, 7.6], "r²SCAN+rVV10": [4.6, 6.1, 7.2], "optB88-vdW": [5.6, 7.0, 7.9], "RPBE": [5.2, 6.6, 7.6], "range": [1.0, 0.9, 0.7], "range_without_RPBE": [1.0, 0.9, 0.7]}}, "backward": {"rev-vdW-DF2_zero_point_change_to_the_top_eV": 0.01, "rev-vdW-DF2_prefactor_over_the_top_at_300_°C_per_s": "2.4e+12", "log10_rate_constant_per_s": {"rev-vdW-DF2": [-6.9, -3.5, -1.1], "r²SCAN+rVV10": [-8.4, -4.7, -2.2], "optB88-vdW": [-6.8, -3.5, -1.1], "RPBE": [-7.5, -4.0, -1.6], "range": [1.6, 1.2, 1.1], "range_without_RPBE": [1.6, 1.2, 1.1]}}}, "in_rev-vdW-DF2": {"apart": {"CH3NCH*": "C to 3 Mo; N to 3 Mo", "CH3N*": "N to 3 Mo", "CH*": "C to 4 Mo"}, "along_the_path": {"before": {"eV_against_the_top_on_the_structures_mesh": -0.83, "parting_C1–N3_Å": 1.41, "bonded": "C to 3 Mo; N to 3 Mo"}, "top": {"eV_against_the_top_on_the_structures_mesh": 0.0, "parting_C1–N3_Å": 1.96, "bonded": "C to 2 Mo; N to 3 Mo"}, "after": {"eV_against_the_top_on_the_structures_mesh": -1.78, "parting_C1–N3_Å": 3.33, "bonded": "C to 4 Mo; N to 3 Mo"}}, "at_the_top": {"bonds_to_the_slab_Å": {"C1–Mo(s)": [2.06, 2.06], "N3–Mo(s)": [2.09, 2.1, 2.32]}, "own_bonds_Å": {"C1–H2": 1.1, "N3–C4": 1.47, "C4–H5": 1.1, "C4–H6": 1.1, "C4–H7": 1.1}, "bader_charge_e": -1.32, "bader_charges_e": {"C1": -0.66, "H2": 0.07, "N3": -1.11, "C4": 0.32, "H5": 0.02, "H6": 0.02, "H7": 0.02}, "work_function_eV": {"clean": 4.84, "with_it": 4.39}, "d_band_centre_of_the_bonded_atoms_when_clean_eV": -0.21, "largest_move_of_a_slab_atom_Å": 0.15, "wavenumbers_cm-1": "428i 114 157 173 245 331 381 434 604 641 918 1016 1079 1081 1379 1420 1428 2910 2978 2992 3018", "structure_Å": "C1 0.00 0.00 1.51; H2 -0.08 0.08 2.60; N3 1.07 -1.65 1.47; C4 1.37 -1.88 2.89; H5 1.93 -2.82 2.99; H6 1.99 -1.07 3.30; H7 0.44 -1.97 3.48; Mo(s) 1.49 0.18 0.10; Mo(s) -1.41 0.20 0.03; Mo(s) 2.40 -2.40 0.04; Mo(s) -0.39 -2.33 0.14"}}, "run_times": ["a search for a fragment's poses with the learned potential PET-MAD (71 atoms): 123 s on 16 vCPUs (AMD EPYC).", "a search for a step's saddles with the learned potential PET-MAD (71 atoms): 260 s on 16 vCPUs (AMD EPYC).", "rev-vdW-DF2 search for a saddle and its ends in our DFT code, with the learned potential PET-MAD choosing the steps (71 atoms): 575 s on 16 vCPUs (AMD EPYC).", "rev-vdW-DF2 relaxation of a slab in our DFT code (64 atoms): 29 s on 16 vCPUs (AMD EPYC).", "rev-vdW-DF2 single point on a slab in our DFT code, with a search for lower electronic states, 3 runs (64 to 71 atoms): 19 to 242 s each on 16 vCPUs (AMD EPYC).", "r²SCAN+rVV10 single point on a slab in our DFT code, with a search for lower electronic states, 2 runs (64 to 71 atoms): 115 to 123 s each on 16 vCPUs (AMD EPYC).", "optB88-vdW single point on a slab in our DFT code, with a search for lower electronic states, 2 runs (64 to 71 atoms): 37 to 44 s each on 16 vCPUs (AMD EPYC).", "RPBE single point on a slab in our DFT code, with a search for lower electronic states, 2 runs (64 to 71 atoms): 32 to 35 s each on 16 vCPUs (AMD EPYC).", "rev-vdW-DF2 force constants of an adsorbate by finite differences in our DFT code, 2 runs (71 atoms): 209 to 263 s each on 16 vCPUs (AMD EPYC)."]}